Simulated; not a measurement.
{"formula": "C34H31NO2", "space_group": "P1", "property": "electric field gradients and quadrupole couplings", "method": {"name": "r²SCAN+rVV10", "program": "dft", "known_error": "In our tests on 74 crystals, 83 quadrupole couplings of various elements lay typically 10% from the measured ones, and within 25% four times in five, though small ones can be far off."}, "notes": ["The gradients are for atoms at rest. Vzz is the tensor's principal value of largest size. A coupling is the size of eQVzz/h, for the isotope's tabulated quadrupole moment Q (Stone, IAEA, INDC(NDS)-0833, 2021). A site's number counts its element's sites in the structure's order.", "Our tests had no ²H, and no ¹⁴N in a molecule. Where water or a CH₃, NH₃ or NH₄ group turns, a measured coupling is an average, and can be far smaller.", "The remaining notes are on the crystal's structure and ground state.", "In a crystal of molecules, the gap in r²SCAN+rVV10 was typically 35 to 45% narrower than by G₀W₀ in our tests."], "caution": "Some of these results are doubtful; see the notes after them.", "values": {"sites": {"C1": {"Vzz_1e21_V_per_m2": 3.04, "asymmetry": 0.18}, "C2": {"Vzz_1e21_V_per_m2": 2.65, "asymmetry": 0.5}, "C3": {"Vzz_1e21_V_per_m2": 2.75, "asymmetry": 0.24}, "C4": {"Vzz_1e21_V_per_m2": 2.89, "asymmetry": 0.12}, "C5": {"Vzz_1e21_V_per_m2": 2.95, "asymmetry": 0.03}, "C6": {"Vzz_1e21_V_per_m2": 2.94, "asymmetry": 0.11}, "C7": {"Vzz_1e21_V_per_m2": 2.97, "asymmetry": 0.1}, "C8": {"Vzz_1e21_V_per_m2": 2.93, "asymmetry": 0.08}, "C9": {"Vzz_1e21_V_per_m2": 3.1, "asymmetry": 0.11}, "C10": {"Vzz_1e21_V_per_m2": 2.97, "asymmetry": 0.1}, "C11": {"Vzz_1e21_V_per_m2": 3.95, "asymmetry": 0.05}, "C12": {"Vzz_1e21_V_per_m2": 2.35, "asymmetry": 0.2}, "C13": {"Vzz_1e21_V_per_m2": 2.83, "asymmetry": 0.07}, "C14": {"Vzz_1e21_V_per_m2": 2.42, "asymmetry": 0.24}, "C15": {"Vzz_1e21_V_per_m2": 2.64, "asymmetry": 0.28}, "C16": {"Vzz_1e21_V_per_m2": 3.02, "asymmetry": 0.13}, "C17": {"Vzz_1e21_V_per_m2": 2.72, "asymmetry": 0.08}, "C18": {"Vzz_1e21_V_per_m2": 2.94, "asymmetry": 0.52}, "C19": {"Vzz_1e21_V_per_m2": 2.75, "asymmetry": 0.44}, "C20": {"Vzz_1e21_V_per_m2": 2.94, "asymmetry": 0.1}, "C21": {"Vzz_1e21_V_per_m2": 3.26, "asymmetry": 0.58}, "C22": {"Vzz_1e21_V_per_m2": -0.7, "asymmetry": 0.89}, "C23": {"Vzz_1e21_V_per_m2": 3.05, "asymmetry": 0.1}, "C24": {"Vzz_1e21_V_per_m2": 3.09, "asymmetry": 0.04}, "C25": {"Vzz_1e21_V_per_m2": 2.85, "asymmetry": 0.22}, "C26": {"Vzz_1e21_V_per_m2": 3.21, "asymmetry": 0.16}, "C27": {"Vzz_1e21_V_per_m2": 2.84, "asymmetry": 0.11}, "C28": {"Vzz_1e21_V_per_m2": 2.74, "asymmetry": 0.17}, "C29": {"Vzz_1e21_V_per_m2": 2.8, "asymmetry": 0.39}, "C30": {"Vzz_1e21_V_per_m2": 2.78, "asymmetry": 0.4}, "C31": {"Vzz_1e21_V_per_m2": -0.78, "asymmetry": 0.95}, "C32": {"Vzz_1e21_V_per_m2": 3.05, "asymmetry": 0.11}, "C33": {"Vzz_1e21_V_per_m2": 2.78, "asymmetry": 0.14}, "C34": {"Vzz_1e21_V_per_m2": 0.73, "asymmetry": 0.93}, "H1": {"Vzz_1e21_V_per_m2": 2.75, "asymmetry": 0.03, "isotope": "2H", "quadrupole_coupling_size_MHz": 0.19, "highest_NQR_line_MHz": 0.144}, "H2": {"Vzz_1e21_V_per_m2": 2.68, "asymmetry": 0.03, "isotope": "2H", "quadrupole_coupling_size_MHz": 0.185, "highest_NQR_line_MHz": 0.141}, "H3": {"Vzz_1e21_V_per_m2": 2.86, "asymmetry": 0.07, "isotope": "2H", "quadrupole_coupling_size_MHz": 0.198, "highest_NQR_line_MHz": 0.152}, "H4": {"Vzz_1e21_V_per_m2": 3.25, "asymmetry": 0.16, "isotope": "2H", "quadrupole_coupling_size_MHz": 0.224, "highest_NQR_line_MHz": 0.177}, "H5": {"Vzz_1e21_V_per_m2": 2.75, "asymmetry": 0.04, "isotope": "2H", "quadrupole_coupling_size_MHz": 0.19, "highest_NQR_line_MHz": 0.144}, "H6": {"Vzz_1e21_V_per_m2": 2.87, "asymmetry": 0.06, "isotope": "2H", "quadrupole_coupling_size_MHz": 0.198, "highest_NQR_line_MHz": 0.152}, "H7": {"Vzz_1e21_V_per_m2": 2.87, "asymmetry": 0.06, "isotope": "2H", "quadrupole_coupling_size_MHz": 0.198, "highest_NQR_line_MHz": 0.152}, "H8": {"Vzz_1e21_V_per_m2": 2.88, "asymmetry": 0.05, "isotope": "2H", "quadrupole_coupling_size_MHz": 0.199, "highest_NQR_line_MHz": 0.152}, "H9": {"Vzz_1e21_V_per_m2": 2.82, "asymmetry": 0.07, "isotope": "2H", "quadrupole_coupling_size_MHz": 0.195, "highest_NQR_line_MHz": 0.15}, "H10": {"Vzz_1e21_V_per_m2": 2.87, "asymmetry": 0.06, "isotope": "2H", "quadrupole_coupling_size_MHz": 0.198, "highest_NQR_line_MHz": 0.152}, "H11": {"Vzz_1e21_V_per_m2": 2.81, "asymmetry": 0.03, "isotope": "2H", "quadrupole_coupling_size_MHz": 0.194, "highest_NQR_line_MHz": 0.147}, "H12": {"Vzz_1e21_V_per_m2": 2.93, "asymmetry": 0.04, "isotope": "2H", "quadrupole_coupling_size_MHz": 0.203, "highest_NQR_line_MHz": 0.154}, "H13": {"Vzz_1e21_V_per_m2": 2.87, "asymmetry": 0.06, "isotope": "2H", "quadrupole_coupling_size_MHz": 0.198, "highest_NQR_line_MHz": 0.152}, "H14": {"Vzz_1e21_V_per_m2": 2.87, "asymmetry": 0.07, "isotope": "2H", "quadrupole_coupling_size_MHz": 0.198, "highest_NQR_line_MHz": 0.152}, "H15": {"Vzz_1e21_V_per_m2": 2.92, "asymmetry": 0.05, "isotope": "2H", "quadrupole_coupling_size_MHz": 0.202, "highest_NQR_line_MHz": 0.154}, "H16": {"Vzz_1e21_V_per_m2": 2.85, "asymmetry": 0.06, "isotope": "2H", "quadrupole_coupling_size_MHz": 0.197, "highest_NQR_line_MHz": 0.151}, "H17": {"Vzz_1e21_V_per_m2": 2.87, "asymmetry": 0.05, "isotope": "2H", "quadrupole_coupling_size_MHz": 0.198, "highest_NQR_line_MHz": 0.151}, "H18": {"Vzz_1e21_V_per_m2": 2.91, "asymmetry": 0.06, "isotope": "2H", "quadrupole_coupling_size_MHz": 0.201, "highest_NQR_line_MHz": 0.154}, "H19": {"Vzz_1e21_V_per_m2": 2.88, "asymmetry": 0.07, "isotope": "2H", "quadrupole_coupling_size_MHz": 0.199, "highest_NQR_line_MHz": 0.153}, "H20": {"Vzz_1e21_V_per_m2": 2.79, "asymmetry": 0.07, "isotope": "2H", "quadrupole_coupling_size_MHz": 0.193, "highest_NQR_line_MHz": 0.148}, "H21": {"Vzz_1e21_V_per_m2": 2.86, "asymmetry": 0.06, "isotope": "2H", "quadrupole_coupling_size_MHz": 0.197, "highest_NQR_line_MHz": 0.151}, "H22": {"Vzz_1e21_V_per_m2": 2.66, "asymmetry": 0.03, "isotope": "2H", "quadrupole_coupling_size_MHz": 0.184, "highest_NQR_line_MHz": 0.14}, "H23": {"Vzz_1e21_V_per_m2": 4.11, "asymmetry": 0.15, "isotope": "2H", "quadrupole_coupling_size_MHz": 0.284, "highest_NQR_line_MHz": 0.223}, "H24": {"Vzz_1e21_V_per_m2": 2.89, "asymmetry": 0.06, "isotope": "2H", "quadrupole_coupling_size_MHz": 0.2, "highest_NQR_line_MHz": 0.153}, "H25": {"Vzz_1e21_V_per_m2": 2.86, "asymmetry": 0.07, "isotope": "2H", "quadrupole_coupling_size_MHz": 0.198, "highest_NQR_line_MHz": 0.152}, "H26": {"Vzz_1e21_V_per_m2": 2.85, "asymmetry": 0.06, "isotope": "2H", "quadrupole_coupling_size_MHz": 0.197, "highest_NQR_line_MHz": 0.151}, "H27": {"Vzz_1e21_V_per_m2": 2.74, "asymmetry": 0.04, "isotope": "2H", "quadrupole_coupling_size_MHz": 0.19, "highest_NQR_line_MHz": 0.144}, "H28": {"Vzz_1e21_V_per_m2": 2.71, "asymmetry": 0.05, "isotope": "2H", "quadrupole_coupling_size_MHz": 0.187, "highest_NQR_line_MHz": 0.143}, "H29": {"Vzz_1e21_V_per_m2": 2.87, "asymmetry": 0.06, "isotope": "2H", "quadrupole_coupling_size_MHz": 0.198, "highest_NQR_line_MHz": 0.151}, "H30": {"Vzz_1e21_V_per_m2": 2.88, "asymmetry": 0.06, "isotope": "2H", "quadrupole_coupling_size_MHz": 0.199, "highest_NQR_line_MHz": 0.152}, "H31": {"Vzz_1e21_V_per_m2": 2.86, "asymmetry": 0.07, "isotope": "2H", "quadrupole_coupling_size_MHz": 0.197, "highest_NQR_line_MHz": 0.151}, "O1": {"Vzz_1e21_V_per_m2": -16.3, "asymmetry": 0.94, "isotope": "17O", "quadrupole_coupling_size_MHz": 10.1, "highest_NQR_line_MHz": 2.7}, "O2": {"Vzz_1e21_V_per_m2": -17.7, "asymmetry": 0.87, "isotope": "17O", "quadrupole_coupling_size_MHz": 11.0, "highest_NQR_line_MHz": 2.96}, "N": {"Vzz_1e21_V_per_m2": -8.56, "asymmetry": 0.1, "Vzz_axis": "at 59° to its shortest bond (to C)", "isotope": "14N", "quadrupole_coupling_size_MHz": 4.23, "highest_NQR_line_MHz": 3.28}}}, "structure": {"cell": {"a": 5.777, "b": 9.211, "c": 11.716, "alpha": 102.93, "beta": 92.52, "gamma": 99.7}, "sites": [["C", "1a", 0, 0, 0], ["C", "1a", -0.0093, 0.0761, 0.3758], ["C", "1a", -0.0019, 0.7512, 0.6486], ["C", "1a", 0.0433, 0.9813, 0.1127], ["C", "1a", 0.0937, 0.6499, 0.8142], ["C", "1a", 0.107, 0.37, 0.5181], ["C", "1a", 0.1618, 0.7355, 0.7333], ["C", "1a", 0.203, 0.1228, 0.4459], ["C", "1a", 0.2609, 0.2691, 0.5168], ["C", "1a", 0.3812, 0.1037, 0.7499], ["C", "1a", 0.3858, 0.424, 0.2727], ["C", "1a", 0.4442, 0.5777, 0.3254], ["C", "1a", 0.4605, 0.2446, 0.826], ["C", "1a", 0.5268, 0.3598, 0.1902], ["C", "1a", 0.5286, 0.0391, 0.6708], ["C", "1a", 0.588, 0.9084, 0.0067], ["C", "1a", 0.6314, 0.8894, 0.1203], ["C", "1a", 0.6485, 0.6613, 0.2966], ["C", "1a", 0.6876, 0.3227, 0.823], ["C", "1a", 0.6956, 0.5981, 0.7277], ["C", "1a", 0.7268, 0.4503, 0.1648], ["C", "1a", 0.7213, 0.8281, 0.3537], ["C", "1a", 0.7579, 0.1145, 0.6698], ["C", "1a", 0.7715, 0.963, 0.9461], ["C", "1a", 0.7637, 0.6814, 0.6459], ["C", "1a", 0.7742, 0.4827, 0.897], ["C", "1a", 0.8366, 0.255, 0.7458], ["C", "1a", 0.8375, 0.1787, 0.377], ["C", "1a", 0.8603, 0.9252, 0.1741], ["C", "1a", 0.8598, 0.5814, 0.8128], ["C", "1a", 0.8858, 0.3864, 0.0768], ["C", "1a", 0.895, 0.3245, 0.4477], ["C", "1a", 0.9231, 0.9151, 0.2999], ["C", "1a", 0.967, 0.4849, 0.9921], ["H", "1a", 0.043, 0.3711, 0.125], ["H", "1a", 0.0291, 0.6023, 0.0412], ["H", "1a", 0.0528, 0.8159, 0.5843], ["H", "1a", 0.0602, 0.7386, 0.2593], ["H", "1a", 0.1182, 0.4467, 0.9502], ["H", "1a", 0.1446, 0.0446, 0.9542], ["H", "1a", 0.1503, 0.4837, 0.5736], ["H", "1a", 0.2209, 0.0106, 0.1552], ["H", "1a", 0.2267, 0.6358, 0.8769], ["H", "1a", 0.2024, 0.0457, 0.7515], ["H", "1a", 0.2305, 0.3556, 0.2951], ["H", "1a", 0.3227, 0.0442, 0.4453], ["H", "1a", 0.345, 0.7884, 0.7366], ["H", "1a", 0.3334, 0.6325, 0.3873], ["H", "1a", 0.345, 0.2955, 0.8868], ["H", "1a", 0.427, 0.3027, 0.5709], ["H", "1a", 0.4091, 0.8799, 0.966], ["H", "1a", 0.4652, 0.931, 0.6094], ["H", "1a", 0.4835, 0.2411, 0.1448], ["H", "1a", 0.4846, 0.8475, 0.1661], ["H", "1a", 0.5133, 0.5438, 0.7259], ["H", "1a", 0.5656, 0.8814, 0.3553], ["H", "1a", 0.6296, 0.6351, 0.9981], ["H", "1a", 0.634, 0.6903, 0.5791], ["H", "1a", 0.6725, 0.1447, 0.3219], ["H", "1a", 0.737, 0.9776, 0.858], ["H", "1a", 0.782, 0.8404, 0.4459], ["H", "1a", 0.7993, 0.2732, 0.0284], ["H", "1a", 0.7742, 0.4029, 0.4477], ["H", "1a", 0.8751, 0.0666, 0.6082], ["H", "1a", 1.0134, 0.3148, 0.7416], ["O", "1a", 0.1236, 0.8434, 0.3026], ["O", "1a", 0.575, 0.5333, 0.9508], ["N", "1a", 0.7878, 0.5971, 0.2197]], "relaxed_in": "r²SCAN+rVV10", "starting_structure": "a measured one from the Crystallography Open Database"}, "ground_state": {"method": "r²SCAN+rVV10", "program": "dft", "energy_above_hull_meV_per_atom": 160, "magnetic_order": "none"}, "notes_on_the_results": {"notes": ["By Löwdin's projections, N's p orbital along the axis of Vzz holds 1.58 electrons, and the two across it 1.18 each on average. These counts move charge from anions to cations, so they compare only between sites with like neighbours, and to about 0.03 electron. In our tests such counts followed large changes of a gradient, but not always those of about 10%.", "Where the asymmetry is near 1, Vzz's sign and axis say little."]}, "run_times": {"this_property": ["r²SCAN+rVV10 single point with electric field gradients (68 atoms, 72 k-points): 34 s on 16 vCPUs (AMD EPYC).", "r²SCAN+rVV10 single point (68 atoms, 72 k-points): 77 s on 16 vCPUs (Intel Xeon).", "Together these used 30 vCPU-minutes."]}}